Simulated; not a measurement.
{"formula": "Ag2InGaTe4", "space_group": "I-42m", "property": "surface energy and band edges", "of": {"face": "(0 0 1)", "termination": "half a plane of Ag, with 2 Te at 1.64 Å beneath it as cut"}, "method": {"name": "r²SCAN+rVV10 on a slab, with HSE06 for the band edges that are marked so", "program": "dft", "known_error": "In our tests on ten faces, ionisation energies were on average 0.4 eV off in HSE06 and 0.8 in r²SCAN, and up to 1.1 and 1.7 too low (MgO), and seven faces' affinities 0.3 and 0.4 eV off on average, and up to 0.9 and 1.2; the surface energy is untested."}, "notes": ["The cut leaves half of one plane on each side, and a face that ends in a whole plane can have very different values.", "The cut breaks 10.2 Ag–Te (2.75 Å) bonds per nm², for the two new faces together.", "The slab is bare and stoichiometric. A learned potential (PET-OMat) chose its cut and starting positions, from which r²SCAN+rVV10 relaxed it, with its middle held. A reconstruction may have been missed.", "The remaining notes are on the crystal's structure and ground state.", "r²SCAN+rVV10 puts Cu's and Ag's filled d levels too high, so such a compound's gap is typically 0.6 to 1.1 eV too narrow, and can close.", "With spin–orbit coupling a gap in r²SCAN+rVV10 is usually too narrow, so it needn't be nearer the real one than the gap without."], "caution": "Some of these results are doubtful; see the notes after them.", "structure": {"cell": {"a": 6.249, "c": 12.999}, "sites": [["Ag", "4d", 0, 0.5, 0.25], ["In", "2a", 0, 0, 0], ["Ga", "2b", 0, 0, 0.5], ["Te", "8i", 0.2372, 0.2372, 0.3763]], "relaxed_in": "r²SCAN+rVV10", "starting_structure": "a calculated one from the Alexandria database", "slab": {"atoms": 24, "thickness_A": 19.5, "surface_cell": {"a": 6.25, "b": 6.25, "gamma": 90.0}}}, "values": {"surface_energy_J_per_m2": 0.35, "ionisation_energy_eV": 4.72, "electron_affinity_eV": 4.52, "ionisation_energy_hse06_eV": 4.94, "electron_affinity_hse06_eV": 4.3, "gap_at_face_eV": 0.2, "tensile_surface_stress_averaged_over_directions_N_per_m": 0.1, "outer_atoms_move_out_from_slab_middle_A": {"Ag": -1.31}}, "ground_state": {"method": "r²SCAN+rVV10", "program": "dft", "energy_above_hull_meV_per_atom": 18, "magnetic_order": "none"}, "notes_on_the_results": {"notes": ["Relaxing moves Ag atoms by up to 1.3 Å, so the values are of a face that has rearranged, and may no longer end as it was cut.", "The values leave out spin–orbit coupling, which takes the crystal's gap from 0.20 to 0.00 eV, and can move both band edges. If it inverts the bands, the real face may have states that cross the gap.", "The remaining notes are on the crystal's structure and ground state.", "Another structure of this formula, one from the Materials Project in space group I-4, lies 17 meV per atom below the crystal."]}, "run_times": {"this_property": ["The learned potential PET-OMat, first guess at the structure, which DFT may not use (8 atoms): 16 s on 4 vCPUs (Intel Xeon).", "The learned potential PET-OMat, screening and relaxations of candidate slabs, 3 runs (at most 128 atoms): from 46 s (1 face) to 3.3 min (13 faces) on 16 vCPUs (AMD EPYC), summing to 4.8 min.", "r²SCAN+rVV10 relaxation in a fixed cell, 6 runs (cell with vacuum): from 31 s (16 atoms, 16 k-points, 6 steps) to 9.7 min (80 atoms, 6 k-points, 17 steps) on 16 vCPUs (Intel Xeon), summing to 19 min.", "r²SCAN+rVV10 single point, 5 runs: from 12 s (16 atoms, 9 k-points, cell with vacuum) to 43 s (8 atoms, 150 k-points) on 4 vCPUs, summing to 1.9 min.", "r²SCAN+rVV10 single point, 13 runs: from 24 s (40 atoms, 3 k-points, cell with vacuum) to 7.1 min (80 atoms, 28 k-points, cell with vacuum) on 16 vCPUs (Intel Xeon), summing to 28 min.", "r²SCAN+rVV10 single point with band energies, 3 runs (cell with vacuum): from 63 s (24 atoms, 25 k-points, bands at 16 k-points) to 7.4 min (80 atoms, 8 k-points, bands at 17 k-points) on 16 vCPUs (Intel Xeon), summing to 12 min.", "r²SCAN+rVV10 single point with band energies (8 atoms, 75 k-points, bands at 1 k-point): 13 s on 4 vCPUs (Intel Xeon).", "HSE06 single point with band energies (8 atoms, 75 k-points, bands at 2 k-points): 29 s on 16 vCPUs (Intel Xeon).", "HSE06 single point (8 atoms, 75 k-points): 99 s on 16 vCPUs (Intel Xeon).", "HSE06 single point with band energies (8 atoms, 75 k-points, bands at 3 k-points): 41 s on 16 vCPUs (Intel Xeon).", "HSE06 single point, 2 runs (cell with vacuum): 68 s (16 atoms, 9 k-points) and 4.1 min (40 atoms, 3 k-points) on 16 vCPUs (Intel Xeon).", "Together these used 19 vCPU-hours.", "These runs were for 4 cuts of its faces together."]}}